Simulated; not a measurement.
{"formula": "RbLa(NH2)4", "space_group": "C2/c", "property": "spin–orbit splittings at the band edges", "method": {"name": "r²SCAN with spin–orbit coupling", "program": "dft", "known_error": "In our tests on 11 semiconductors with no atom heavier than tellurium, r²SCAN's split-off energies were typically 5% under the measured ones (in Carrier and Wei, arXiv:cond-mat/0403409), while its gaps are usually too narrow, and its spin splittings have had only one test against measurement (Sakano et al., arXiv:1205.3005)."}, "notes": ["The bands, and so the gap, were made self-consistent with spin–orbit coupling, with no atom moved.", "The crystal has an inversion, which with time reversal keeps every level twofold, so no band's spins are split.", "Coordinates of k are in the reciprocal axes of the conventional cell.", "The remaining notes are on the crystal's structure and ground state.", "The gap in r²SCAN is typically 20 to 30% too narrow, by our tests."], "values": {"r²SCAN_gap_without_the_coupling_eV": 2.96, "r²SCAN_gap_with_the_coupling_eV": 2.96, "valence_top_at": "zone-boundary point k = (0, 1, 0)", "conduction_bottom_at": "Γ", "valence_spin_splitting_meV": 0, "valence_spin_splitting_coefficient_α_eV_Å": 0, "conduction_spin_splitting_meV": 0, "conduction_spin_splitting_coefficient_α_eV_Å": 0}, "structure": {"cell": {"a": 7.496, "b": 17.689, "c": 6.108, "beta": 117.53}, "sites": [["Rb", "4e", 0, 0.1908, 0.25], ["La", "4e", 0, 0.4286, 0.25], ["N", "8f", 0.2119, 0.4546, 0.7079], ["N", "8f", 0.2172, 0.3317, 0.192], ["H", "8f", 0.1387, 0.1572, 0.7736], ["H", "8f", 0.1488, 0.0212, 0.2202], ["H", "8f", 0.1595, 0.3043, 0.0259], ["H", "8f", 0.2144, 0.4218, 0.8472]], "relaxed_in": "r²SCAN", "starting_structure": "a guess, made by putting other elements into another crystal's structure, and relaxing or resizing it with learned potentials"}, "ground_state": {"method": "r²SCAN", "program": "dft", "energy_above_hull_meV_per_atom": 0, "magnetic_order": "none"}, "notes_on_the_results": {"notes": ["Without the coupling, neither edge is a threefold level that lies clear of the other bands, so no split-off energy is given."]}, "run_times": {"this_property": ["r²SCAN+SOC single point with band energies (28 atoms, 36 k-points, with a search for the band edges over many further k-points): 14 s on 16 vCPUs (Intel Xeon)."]}}